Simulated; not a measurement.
{"formula": "K2GeF6", "space_group": "P-3m1", "property": "Seebeck coefficient against doping and temperature", "of": {"carriers": "holes"}, "method": {"name": "Boltzmann equation at a constant relaxation time, on r²SCAN's bands with spin–orbit coupling", "program": "The DFT code and BoltzTraP2 26.3.1", "known_error": "In our only tests with gaps over 1 eV in r²SCAN, on three oxides and TiCoSb, whose gaps reach 2.2 eV, it fell short of all 14 measured coefficients, typically by a third."}, "notes": ["BoltzTraP2 interpolated the bands from 66 k-points that symmetry leaves distinct, and misses further points near the edges by about 1 meV.", "Each mass is that of one parabolic band with as many holes and the same conductivity or Seebeck coefficient.", "The values without an axis are for grains of all orientations side by side.", "While one sign of carrier conducts, the coefficient depends on how the relaxation time changes with energy, and not on its length. The second set of values has scattering in proportion to the density of states, which in doped crystals missed measurements by more, nearly always falling short, and sometimes had the wrong sign.", "Doping only moves the Fermi level in the static crystal's bands, which is crude at 10²¹ per cm³. Phonon drag and polarons are left out, and whether the crystal can be so doped or so heated isn't calculated.", "The remaining notes are on the crystal's structure and ground state.", "The gap of a halide in r²SCAN is typically 25 to 35% too narrow, by our tests."], "caution": "Some of these results are doubtful; see the notes after them.", "structure": {"cell": {"a": 5.61, "c": 4.614}, "sites": [["K", "2d", "1/3", "2/3", 0.2991], ["Ge", "1a", 0, 0, 0], ["F", "6i", 0.1539, 0.8461, 0.7805]], "relaxed_in": "r²SCAN", "starting_structure": "a measured one from the Crystallography Open Database"}, "values": {"net_doping_per_cm3": [1e+18, 1e+19, 1e+20, 1e+21], "seebeck_coefficient_microvolt_per_K": {"300 K": [888, 690, 492, 293], "600 K": [921, 723, 524, 325], "900 K": [942, 743, 545, 346]}, "seebeck_coefficient_with_scattering_by_density_of_states_microvolt_per_K": {"300 K": [896, 698, 500, 305], "600 K": [937, 739, 541, 342], "900 K": [967, 769, 571, 372]}, "seebeck_coefficient_by_axis_microvolt_per_K": {"a": {"300 K": [901, 703, 504, 305], "600 K": [923, 725, 526, 326], "900 K": [930, 732, 534, 334]}, "c": {"300 K": [837, 639, 441, 241], "600 K": [911, 714, 516, 319], "900 K": [998, 800, 602, 407]}}, "conductivity_over_relaxation_time_1e18_per_ohm_m_s": {"300 K": [0.0018, 0.018, 0.18, 1.8], "600 K": [0.0014, 0.014, 0.14, 1.4], "900 K": [0.0012, 0.012, 0.12, 1.2]}, "conductivity_over_relaxation_time_by_axis_1e18_per_ohm_m_s": {"a": {"300 K": [0.0021, 0.021, 0.21, 2.1], "600 K": [0.0018, 0.018, 0.18, 1.8], "900 K": [0.0015, 0.015, 0.15, 1.5]}, "c": {"300 K": [0.0011, 0.011, 0.11, 0.99], "600 K": [0.00064, 0.0064, 0.064, 0.62], "900 K": [0.00061, 0.0061, 0.061, 0.6]}}, "fermi_level_below_the_valence_band_top_eV": {"300 K": [-0.21, -0.15, -0.09, -0.03], "600 K": [-0.47, -0.35, -0.23, -0.11], "900 K": [-0.73, -0.55, -0.38, -0.19]}, "conductivity_mass_in_electron_masses": {"300 K": [16, 16, 16, 16], "600 K": [20, 20, 20, 20], "900 K": [23, 23, 23, 23]}, "seebeck_mass_in_electron_masses": {"300 K": [21, 21, 21, 21], "600 K": [14, 14, 14, 13], "900 K": [11, 11, 11, 11]}, "highest_power_factor_over_relaxation_time_1e10_W_per_m_K2_s": {"300 K": 15, "600 K": 15, "900 K": 14}, "doping_at_that_power_factor_per_cm3": {"300 K": 1e+21, "600 K": 1e+21, "900 K": 1e+21}, "seebeck_coefficient_at_that_power_factor_microvolt_per_K": {"300 K": 293, "600 K": 325, "900 K": 346}, "gap_of_these_bands_eV": 7.27}, "ground_state": {"method": "r²SCAN", "program": "dft", "energy_above_hull_meV_per_atom": 0, "magnetic_order": "none"}, "notes_on_the_results": {"notes": ["The holes are so heavy that they may hop rather than move in bands, which the calculation assumes.", "The bands have a gap of 7.27 eV, against a gap of 7.27 eV without spin–orbit coupling.", "Within 0.3 eV of their top, the valence bands have maxima at A (one valley), at a point near k = (0, 0, 0.29) (2 valleys, 0.02 eV lower), at Γ (one valley, 0.06 eV lower) and at K (one valley, 0.30 eV lower). Here k is in the reciprocal axes of the conventional cell. Valleys with a barrier of under 15 meV between them count as one.", "The highest power factor is sought among the dopings of 10¹⁷ to 10²¹ per cm³ that give the coefficient the carriers' own sign, and leave the Fermi level within 0.5 eV of the gap. At 300, 600 and 900 K it is still rising at one of those limits."]}, "run_times": {"this_property": ["r²SCAN+SOC single point with band energies, 2 runs (9 atoms, 80 k-points, bands at 51 k-points): 8 to 9 s each on 16 vCPUs (AMD EPYC).", "BoltzTraP2, band interpolation and Boltzmann transport (9 atoms, 12 bands, 66 irreducible k-points): 6 s on 4 vCPUs (Intel Xeon).", "BoltzTraP2, band interpolation and search for valleys (9 atoms, 12 bands, 66 irreducible k-points): 2 s on 4 vCPUs (Intel Xeon).", "Together these used 5.1 vCPU-minutes."]}}